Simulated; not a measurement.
{"material": "amorphous SiO₂/largely crystalline HfO₂ with an oxide layer of 75% Ti and 25% Sn", "family": "dipole layers between amorphous silica and largely crystalline hafnia", "design": {"dopant": "Sn", "codopant": "Ti", "share": 75}, "added_cations_1e14_per_cm2": {"Sn": 1.81, "Ti": 5.44}, "method": "Learned potentials made this structure. NEP89 quenched the two films, and PET-MAD relaxed them, and then, with every mass set to 25 u, melted the middle of the stack at 5000 K, held it at 3200 K for 4.5 ps, cooled it to 1400 K in 9 ps and then to 100 K, and relaxed it. r²SCAN at 500 eV (PAW, Γ point, dipole correction) then relaxed it for up to 12 steps, towards 0.12 eV/Å. Atoms tagged 0 stayed where the potentials put them, and those tagged 2 moved as one body. The undoped stacks' and crystalline oxides' values were calculated beforehand in the DFT code, with the same PAW files. A threshold shift is the vacuum step of a blank, which is the same stack with a layer of HfO₂, less this stack's.", "check_against_measurements": "This method missed its check: for six elements, differences between mean shifts were 0.32 V off, where 0.25 was allowed and predicting no change gives 0.44. That supports a large change's direction, and not its size. The other quantities are unchecked. No measured shift was compared for Sn. Measured with Ti alone, in other stacks: about +0.25 V for 1 nm of its oxide (Maeng et al., Applied Physics Letters 96, 082905, 2010).", "limits": "There is no silicon channel, gate metal or fixed charge, and the layer was put at the interface by hand. The potentials have no explicit long-range electrostatics. PET-MAD's energies favour large dipoles more than r²SCAN's do, so it probably exaggerates differences between layers. The slab's free faces can set its gap. The melt's height is fixed by an assumed volume for each oxide, which the added thickness mostly repeats.", "note": "This is one small glass. Its step scatters from glass to glass by 0.6 to 1.2 V, depending on the layer, so only the mean of many is a prediction. A state's shares are as the DFT code divides it among the atoms, and another division would give other shares.", "zero_of_the_shifts": "The blank only adds HfO₂ to HfO₂, which should shift nothing, yet its vacuum step lies 0.26 ± 0.05 V from that of the stack with no layer, for an unknown cause. So the zero of these shifts is unsure by about that much, and those from the blank were mostly more negative than the measured ones. This layer's mean shift is negative from the blank and positive from the stack with no layer, so the calculation doesn't show which way it moves a threshold.", "threshold_shift_of_all_cells_V": {"mean": -0.15, "standard_error": 0.065, "cells": 123, "mean_from_the_stack_with_no_layer": 0.126}, "r2SCAN": {"vacuum_step_hafnia_less_silica_eV": -2.115, "slab_gap_eV": 1.221, "highest_filled_state_shares": {"O": 0.96, "Si": 0.04, "Hf": 0.0, "Ti": 0.0, "Sn": 0.0}, "lowest_empty_state_shares": {"O": 0.49, "Si": 0.0, "Hf": 0.02, "Ti": 0.06, "Sn": 0.42}, "threshold_shift_V": 0.324, "largest_force_left_eV_per_angstrom": 1.819, "dopants": {"Sn": {"effective_coordination_number": 4.66, "oxygen_bond_angstrom": 2.007, "share_of_its_oxygens_on_Si": 0.38, "share_of_its_oxygens_on_Hf": 0.38}, "Ti": {"effective_coordination_number": 4.46, "oxygen_bond_angstrom": 1.878, "share_of_its_oxygens_on_Si": 0.35, "share_of_its_oxygens_on_Hf": 0.61}}, "Si_O_Si_bridges": 43, "oxygens_on_one_Si": 11, "O_O_bonds": 0}, "structure_from_the_learned_potentials": {"cell_angstrom": [10.5, 10.5, 29.0], "elements": "O O Si O Si O Si O O O O Si O Si O O Si O O O O O O Si O O O O Si O O O Si Si Si O O Si O O Si O Si O O Si Si O O Si O Si Si O Si Si O O O O O O O O O O O Si O O Si Si Hf O O Hf O Hf Hf O O O O O O Hf O Hf O O O O O Hf Hf O Hf Hf O O Hf Hf O O Hf Hf Hf O O Hf O Hf O O O O O O Hf Hf O O O Hf O Hf O O O O O O O O O O O O Hf O O O Hf Hf O O O O Ti O Ti Sn O O O O Sn O O O O Ti Ti O Ti Ti O O", "tags": "111000110001001010101111110011110111101001001100010100001011100110110101222222112212222211212222122111211211212111222212121211211121111121121121111111111111111111111111", "positions_angstrom": [[6.748, 3.043, 10.679], [3.659, 6.344, 15.496], [0.317, 6.398, 10.883], [10.055, 2.446, 9.07], [4.059, 4.326, 6.12], [10.076, 6.903, 7.912], [3.097, 6.626, 11.401], [5.628, 8.421, 15.028], [9.13, 8.247, 6.034], [6.52, 6.773, 7.875], [8.006, 0.011, 5.966], [4.694, 9.182, 10.957], [5.602, 4.932, 6.055], [1.937, 6.441, 5.813], [0.96, 7.509, 9.867], [5.473, 0.71, 6.703], [7.101, 4.27, 14.892], [7.048, 4.171, 8.107], [7.042, 7.225, 12.397], [9.766, 10.467, 7.819], [8.839, 0.368, 10.241], [5.612, 8.217, 10.024], [4.374, 0.052, 10.123], [3.401, 1.298, 9.64], [2.938, 5.62, 10.162], [9.499, 6.797, 11.706], [3.003, 5.303, 5.274], [2.064, 6.485, 7.438], [8.908, 0.414, 11.847], [8.109, 1.701, 12.418], [1.894, 3.63, 9.138], [3.791, 6.188, 12.774], [3.913, 1.186, 6.547], [7.985, 6.79, 11.143], [6.568, 4.337, 9.699], [4.007, 2.763, 9.904], [3.127, 7.404, 17.622], [9.46, 9.825, 6.329], [7.497, 5.415, 10.493], [7.665, 1.368, 8.16], [1.809, 9.397, 6.07], [8.084, 7.812, 9.873], [6.841, 5.403, 7.052], [6.835, 9.361, 8.079], [8.292, 9.578, 12.513], [0.503, 3.521, 9.871], [6.793, 7.977, 8.934], [0.389, 10.054, 5.545], [3.007, 0.001, 5.837], [1.666, 2.867, 14.521], [3.948, 2.685, 5.828], [3.511, 4.279, 9.258], [1.074, 7.456, 8.273], [0.328, 6.162, 5.508], [9.141, 1.09, 8.835], [9.542, 6.713, 6.386], [1.802, 4.358, 14.037], [3.537, 4.511, 7.601], [5.085, 4.878, 9.594], [0.23, 2.711, 15.314], [10.444, 5.036, 10.104], [3.166, 1.264, 7.992], [1.465, 8.93, 7.633], [0.549, 2.966, 11.404], [3.391, 8.216, 11.141], [2.218, 7.992, 5.308], [10.493, 0.496, 12.191], [6.794, 2.649, 12.249], [8.254, 5.712, 6.272], [2.098, 1.022, 10.626], [6.946, 0.243, 7.209], [1.178, 1.553, 11.856], [9.902, 8.689, 23.288], [2.898, 2.191, 21.719], [8.147, 4.595, 23.715], [8.151, 0.781, 22.2], [9.896, 2.194, 21.716], [4.649, 0.781, 22.203], [9.912, 5.25, 19.188], [8.166, 6.062, 20.068], [2.899, 7.439, 21.703], [1.15, 9.833, 23.72], [5.613, 7.391, 17.432], [8.153, 9.838, 23.721], [9.9, 4.912, 21.9], [6.401, 8.69, 23.292], [6.399, 10.166, 21.911], [1.152, 6.027, 22.183], [4.569, 0.313, 20.077], [4.592, 6.574, 20.023], [4.647, 9.837, 23.726], [6.95, 0.122, 14.615], [9.905, 7.44, 21.7], [2.901, 3.445, 23.301], [6.4, 3.448, 23.296], [8.148, 2.152, 23.672], [2.174, 0.035, 18.927], [9.898, 3.446, 23.298], [9.902, 10.166, 21.904], [0.312, 3.366, 18.382], [2.639, 6.929, 19.423], [7.199, 1.193, 16.456], [4.651, 2.15, 23.676], [4.601, 3.469, 20.155], [6.506, 6.938, 19.352], [1.15, 0.78, 22.198], [6.522, 3.424, 19.65], [7.312, 8.784, 19.293], [1.15, 7.391, 23.659], [9.497, 8.745, 18.213], [1.15, 4.589, 23.716], [2.793, 3.31, 19.539], [5.781, 4.63, 15.73], [5.368, 1.774, 15.631], [6.4, 4.913, 21.895], [8.153, 7.397, 23.654], [6.395, 2.192, 21.716], [2.902, 4.91, 21.902], [4.631, 5.584, 17.056], [8.151, 6.03, 22.181], [2.142, 8.796, 19.688], [4.652, 4.594, 23.717], [3.2, 4.78, 18.229], [2.9, 8.688, 23.291], [3.192, 1.842, 18.217], [3.735, 8.485, 15.958], [1.146, 2.146, 23.673], [2.835, 10.078, 17.075], [9.01, 1.804, 17.491], [8.099, 0.818, 20.082], [6.402, 7.442, 21.702], [9.634, 5.158, 17.091], [6.918, 3.854, 13.329], [8.168, 9.94, 16.977], [1.493, 6.515, 12.026], [10.444, 7.159, 18.934], [4.654, 7.396, 23.654], [2.317, 8.268, 14.569], [6.305, 0.044, 19.267], [2.9, 10.164, 21.907], [10.381, 8.29, 16.529], [7.917, 3.062, 15.714], [4.65, 6.028, 22.181], [9.802, 1.825, 19.444], [0.108, 10.42, 18.619], [8.115, 8.115, 14.937], [1.32, 5.343, 20.062], [1.282, 1.53, 20.093], [7.025, 8.654, 13.491], [0.204, 6.696, 14.606], [9.738, 3.276, 16.683], [2.234, 6.25, 14.086], [5.741, 10.137, 17.287], [2.745, 2.452, 15.654], [8.103, 7.305, 17.328], [8.175, 5.483, 14.892], [0.307, 8.991, 14.609], [5.442, 1.85, 12.714], [6.216, 5.006, 18.496], [5.373, 9.569, 12.454], [1.88, 1.807, 13.299], [3.767, 1.222, 16.417], [5.308, 0.534, 13.952], [3.826, 10.47, 14.897], [6.906, 8.557, 16.48], [9.254, 6.627, 15.775], [6.428, 1.933, 18.315], [8.592, 3.552, 19.69]]}, "structure_after_r2SCAN": {"cell_angstrom": [10.5, 10.5, 29.0], "elements": "O O Si O Si O Si O O O O Si O Si O O Si O O O O O O Si O O O O Si O O O Si Si Si O O Si O O Si O Si O O Si Si O O Si O Si Si O Si Si O O O O O O O O O O O Si O O Si Si Hf O O Hf O Hf Hf O O O O O O Hf O Hf O O O O O Hf Hf O Hf Hf O O Hf Hf O O Hf Hf Hf O O Hf O Hf O O O O O O Hf Hf O O O Hf O Hf O O O O O O O O O O O O Hf O O O Hf Hf O O O O Ti O Ti Sn O O O O Sn O O O O Ti Ti O Ti Ti O O", "tags": "111000110001001010101111110011110111101001001100010100001011100110110101222222112212222211212222122111211211212111222212121211211121111121121121111111111111111111111111", "positions_angstrom": [[6.823, 2.896, 10.573], [3.759, 6.235, 15.323], [0.379, 6.332, 10.864], [10.055, 2.446, 9.07], [4.059, 4.326, 6.12], [10.076, 6.903, 7.912], [3.17, 6.608, 11.281], [5.933, 8.005, 14.855], [9.13, 8.247, 6.034], [6.52, 6.773, 7.875], [8.006, 0.011, 5.966], [4.711, 9.143, 10.897], [5.602, 4.932, 6.055], [1.937, 6.441, 5.813], [0.973, 7.477, 9.88], [5.473, 0.71, 6.703], [7.083, 3.979, 14.746], [7.048, 4.171, 8.107], [7.075, 7.051, 12.3], [9.766, 10.467, 7.819], [8.947, 0.319, 10.225], [5.602, 8.15, 10.008], [4.434, 0.039, 10.143], [3.438, 1.271, 9.605], [2.955, 5.644, 10.046], [9.562, 6.756, 11.704], [3.003, 5.303, 5.274], [2.064, 6.485, 7.438], [9.006, 0.31, 11.804], [8.167, 1.553, 12.402], [1.938, 3.568, 9.215], [3.937, 6.093, 12.598], [3.913, 1.186, 6.547], [8.067, 6.657, 11.057], [6.587, 4.258, 9.675], [4.074, 2.7, 9.916], [3.362, 7.13, 17.511], [9.46, 9.825, 6.329], [7.616, 5.257, 10.475], [7.665, 1.368, 8.16], [1.809, 9.397, 6.07], [8.091, 7.744, 9.859], [6.841, 5.403, 7.052], [6.835, 9.361, 8.079], [8.371, 9.43, 12.344], [0.55, 3.431, 9.901], [6.793, 7.977, 8.934], [0.389, 10.054, 5.545], [3.007, 0.001, 5.837], [1.832, 2.571, 14.34], [3.948, 2.685, 5.828], [3.545, 4.218, 9.24], [1.074, 7.456, 8.273], [0.328, 6.162, 5.508], [9.141, 1.09, 8.835], [9.542, 6.713, 6.386], [2.166, 4.047, 13.932], [3.537, 4.511, 7.601], [5.115, 4.832, 9.673], [0.316, 2.464, 14.966], [10.491, 4.94, 10.195], [3.166, 1.264, 7.992], [1.465, 8.93, 7.633], [0.553, 2.766, 11.422], [3.388, 8.224, 11.139], [2.218, 7.992, 5.308], [10.576, 0.297, 12.279], [6.859, 2.486, 12.114], [8.254, 5.712, 6.272], [2.095, 0.865, 10.504], [6.946, 0.243, 7.209], [1.248, 1.355, 11.773], [9.985, 8.125, 23.01], [2.981, 1.628, 21.442], [8.23, 4.032, 23.437], [8.233, 0.218, 21.922], [9.979, 1.63, 21.439], [4.732, 0.218, 21.925], [9.997, 4.701, 19.022], [8.253, 5.518, 19.805], [2.981, 6.875, 21.425], [1.233, 9.27, 23.442], [5.832, 6.826, 17.262], [8.236, 9.274, 23.443], [9.983, 4.348, 21.623], [6.483, 8.126, 23.014], [6.481, 9.602, 21.633], [1.234, 5.463, 21.905], [4.629, -0.356, 19.719], [4.631, 6.056, 19.774], [4.729, 9.273, 23.448], [7.022, -0.141, 14.479], [9.988, 6.876, 21.423], [2.983, 2.881, 23.023], [6.482, 2.884, 23.018], [8.23, 1.588, 23.394], [2.602, -0.431, 18.949], [9.981, 2.882, 23.021], [9.984, 9.602, 21.627], [0.435, 2.87, 18.128], [2.66, 6.498, 19.197], [7.293, 0.934, 16.224], [4.734, 1.586, 23.399], [4.678, 3.035, 19.951], [6.548, 6.368, 19.197], [1.233, 0.217, 21.921], [6.592, 2.886, 19.41], [7.446, 8.188, 19.12], [1.232, 6.827, 23.381], [9.593, 8.291, 18.157], [1.233, 4.026, 23.439], [2.862, 2.94, 19.364], [5.689, 4.2, 15.502], [5.405, 1.432, 15.573], [6.483, 4.349, 21.617], [8.235, 6.833, 23.376], [6.478, 1.628, 21.438], [2.984, 4.346, 21.625], [4.666, 5.199, 16.861], [8.233, 5.466, 21.903], [2.038, 8.32, 19.476], [4.734, 4.03, 23.439], [3.226, 4.403, 17.995], [2.982, 8.124, 23.013], [3.384, 1.478, 18.074], [3.89, 8.281, 15.894], [1.228, 1.583, 23.396], [2.834, 9.748, 16.956], [9.166, 1.311, 17.148], [8.169, 0.288, 19.811], [6.485, 6.879, 21.424], [9.629, 4.629, 16.926], [6.98, 3.71, 13.17], [7.95, 9.622, 17.09], [1.573, 6.444, 12.011], [10.552, 6.587, 18.596], [4.736, 6.832, 23.376], [2.171, 8.067, 14.335], [6.473, -0.556, 18.956], [2.982, 9.6, 21.629], [10.548, 8.196, 16.424], [7.965, 2.782, 15.524], [4.733, 5.465, 21.904], [9.926, 1.254, 19.174], [0.078, 9.94, 18.544], [8.679, 8.011, 14.555], [1.408, 4.798, 19.831], [1.422, 1.02, 19.82], [7.135, 8.51, 13.282], [0.347, 6.121, 14.613], [9.91, 2.799, 16.471], [2.424, 5.942, 13.89], [5.499, 9.375, 17.078], [2.753, 2.1, 15.58], [8.302, 6.971, 17.03], [8.015, 5.313, 14.858], [0.246, 8.136, 14.481], [5.517, 1.687, 12.64], [6.253, 4.482, 18.266], [5.486, 9.419, 12.393], [2.125, 1.534, 13.136], [3.775, 0.88, 16.323], [5.372, 0.344, 13.818], [3.942, 10.092, 14.764], [6.892, 8.168, 16.397], [9.303, 6.068, 15.772], [6.462, 1.372, 18.082], [8.653, 3.014, 19.367]]}, "run_times": ["melt and quench of 2 cells with the learned potential PET-MAD, 64 runs (168 atoms): 2,200 to 5,316 s each on 4 vCPUs (AMD EPYC, Intel Xeon).", "r²SCAN relaxation, 128 runs (168 atoms): 105 to 1,274 s each on 16 vCPUs (AMD EPYC, Intel Xeon).", "HSE06 single point, 4 runs (168 atoms): 670 to 1,073 s each on 16 vCPUs (AMD EPYC, Intel Xeon)."]}